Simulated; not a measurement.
{"formula": "C12H18ClNO2", "space_group": "P2_1", "property": "orbital make-up of the electronic states", "method": {"name": "r²SCAN+rVV10, with Löwdin's projections of the states", "program": "our DFT code", "known_error": "In our tests on 61 crystals, our DFT code and VASP agreed within 0.05 eV on a centre and 1 point on a share nine times in ten, but another choice of orbitals often changes a share by 10 to 60% of itself, and typically moves a centre by 0.1 eV, or by 0.3 for an early metal's d and 0.7 for a metal's p."}, "notes": ["Our DFT code projects the states on free atoms' orbitals, made orthogonal by Löwdin's method, and our own script averages over energy, so counts and shares are approximate.", "A shell's centre is the mean energy of the middle 80% of its filled states, over all its element's atoms, and its marks are the means around their 10% and 90% points. Its count includes its share of the bonds, so a formally empty shell has one too.", "Energies are from the valence-band top, and states are counted down to −12 eV. A shell may have gaps between its marks, so its centre is a mean and needn't be a level. Weight in a distant band can pull a mark far out, and the centre too.", "The shares of the highest filled and the lowest empty state are means over any states that are degenerate with them. Those within 0.3 eV can differ, since a flatter band nearby can outweigh that state.", "The rest of the states lies in shells that aren't named, such as most elements' outer s, or in no orbital, as between the atoms.", "The remaining notes are on the crystal's structure and ground state.", "In a crystal of molecules, the gap in r²SCAN+rVV10 was typically 35 to 45% narrower than by G₀W₀ in our tests."], "caution": "Some of these results are doubtful; see the notes after them.", "structure": {"cell": {"a": 9.416, "b": 5.472, "c": 12.491, "beta": 104.82}, "sites": [["C", "2a", 0.0222, 0, 0.2498], ["C", "2a", 0.0425, 0.3311, 0.3933], ["C", "2a", 0.1118, 0.0999, 0.3605], ["C", "2a", 0.2538, 0.0322, 0.8606], ["C", "2a", 0.2252, 0.1287, 0.956], ["C", "2a", 0.3437, 0.1572, 0.8064], ["C", "2a", 0.2746, 0.1354, 0.3607], ["C", "2a", 0.2878, 0.3512, -0.0018], ["C", "2a", 0.2587, 0.4644, 0.0995], ["C", "2a", 0.2969, 0.3448, 0.2876], ["C", "2a", 0.4054, 0.3793, 0.8479], ["C", "2a", 0.3783, 0.4746, 0.9438], ["H", "2a", 0.0702, 0.7923, 0.604], ["H", "2a", 0.0098, 0.1356, 0.1839], ["H", "2a", 0.0874, 0.4497, 0.7436], ["H", "2a", 0.0386, 0.477, 0.3327], ["H", "2a", 0.0738, 0.8382, 0.225], ["H", "2a", 0.1019, 0.4017, 0.4742], ["H", "2a", 0.1147, 0.9586, 0.4234], ["H", "2a", 0.2072, 0.8582, 0.8283], ["H", "2a", 0.1562, 0.0299, -0.0011], ["H", "2a", 0.1488, 0.5462, 0.0827], ["H", "2a", 0.3659, 0.0781, 0.7327], ["H", "2a", 0.3157, 0.9666, 0.3331], ["H", "2a", 0.3383, 0.3505, 0.5064], ["H", "2a", 0.3523, 0.0408, 0.526], ["H", "2a", 0.3395, 0.6046, 0.134], ["H", "2a", 0.4747, 0.4789, 0.8058], ["H", "2a", 0.4285, 0.6456, 0.9772], ["H", "2a", 0.4742, 0.1928, 0.4723], ["O", "2a", 0.2632, 0.275, 0.1819], ["O", "2a", 0.3347, 0.5485, 0.3208], ["N", "2a", 0.3643, 0.1853, 0.4748], ["Cl", "2a", 0.3443, 0.6873, 0.5956]], "relaxed_in": "r²SCAN+rVV10", "starting_structure": "a measured one from the Crystallography Open Database"}, "values": {"filled_shells": {"C 2p": {"electrons_per_atom": 2.9, "centre_eV": -4.28, "lower_mark_eV": -8.7, "upper_mark_eV": -0.9}, "H 1s": {"electrons_per_atom": 0.7, "centre_eV": -5.14, "lower_mark_eV": -10.1, "upper_mark_eV": -2.2}, "O 2p": {"electrons_per_atom": 4.4, "centre_eV": -3.93, "lower_mark_eV": -7.9, "upper_mark_eV": -1.1}, "N 2p": {"electrons_per_atom": 3.9, "centre_eV": -7.34, "lower_mark_eV": -9.2, "upper_mark_eV": -3.8}, "Cl 3p": {"electrons_per_atom": 5.7, "centre_eV": -0.64, "lower_mark_eV": -1.4, "upper_mark_eV": -0.3}}, "shares_within_0.3_eV_of_the_valence_band_top_percent": {"C 2p": 82, "Cl 3p": 13, "H 1s": 2, "O 2p": 1, "the rest": 1}, "shares_within_0.3_eV_of_the_conduction_band_bottom_percent": {"C 2p": 81, "H 1s": 6, "O 2p": 3, "the rest": 10}, "shares_of_the_highest_filled_state_percent": {"C 2p": 95, "Cl 3p": 2, "H 1s": 1, "the rest": 1}, "shares_of_the_lowest_empty_state_percent": {"C 2p": 81, "H 1s": 7, "O 2p": 2, "the rest": 11}}, "ground_state": {"method": "r²SCAN+rVV10", "program": "our DFT code", "energy_above_hull_meV_per_atom": 136, "magnetic_order": "none"}, "notes_on_the_results": {"notes": ["What a shell has below the lowest energy that is counted, as in the 2s bands of N, O and F, is left out, so its count can be short. That limit may run through a band here, so the marks and centres of H 1s may depend on it.", "The remaining notes are on the crystal's structure and ground state.", "The crystal's relaxation moved far from the starting structure.", "Its volume ends 9% smaller than in the measured structure from which it began. The calculation leaves out thermal and zero-point expansion."]}, "run_times": {"this_property": ["Our DFT code, r²SCAN+rVV10 single point with density of states (68 atoms, 45 k-points, 300-point k-mesh for the density of states): 3.1 min on 16 vCPUs (AMD EPYC)."]}}